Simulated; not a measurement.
{"reaction": "[TiCl₃(OH)(H₂O)₂] + Cl⁻ + H⁺ ⇌ [TiCl₄(H₂O)₂] + H₂O", "what": "Exchange of hydroxide, oxide or water for Cl⁻, and a proton, to give Ti(IV) with 4 × chloride, at a net charge of 0", "ligand": {"name": "chloride", "as_a_neutral_molecule": "HCl", "SMILES_without_its_movable_protons,_and_with_its_donors_numbered": "[Cl-:1]"}, "about": "An equilibrium in water at 25 °C and infinite dilution, of the sort that decides what wet etches, cleans and polishes dissolve and keep in solution. A complex here has one central atom, and is given in its lowest form found, with whatever number of bound waters that has. Ions and ligands are crossed to fill series, so many of these species would really precipitate, polymerise or react further, or form too slowly to be seen, and none of that is considered.", "series": ["Exchange of hydroxide, oxide or water for Cl⁻, and a proton, to give M(IV) with 4 × chloride, at a net charge of 0", "Exchange of hydroxide, oxide or water for L, with a charge of −1, and a proton, to give Ti(IV) with 4 × L, at a net charge of 0", "Exchange of hydroxide, oxide or water for Cl⁻, and a proton, to give Ti(IV) with n × chloride, at a net charge of 0", "Exchange of hydroxide, oxide or water for Cl⁻, and a proton, to give Ti(IV) with 4 × chloride, at a net charge of q"], "method": {"solvent": "There are two models of the water, both inside a continuum. The fuller one gives each solute 12 explicit outer waters, beyond any that are bound to its centre. The other has no outer waters. The continuum has no hydrogen bonds, and hydrates small or highly charged ions too weakly, so without outer waters a reaction that neutralises charge is often too favourable by many powers of ten.", "structures": "The learned potential OrbMol-v2, with a cheap continuum and corrections from DFT, searched the number of bound waters, the donors, the protons' places, the shape and the conformation. The lowest forms were then relaxed in B3LYP-D4 by PySCF, in C-PCM water with SMD's radii, with def2-SVP on H to F, def2-TZVP on heavier atoms (less the main groups' f functions), and diffuse functions on N, chalcogens and halogens. They were ranked by their free energy in ωB97M-V, the main method, less 8 kJ/mol for each bound water, which is our estimate of its gain from outer waters. The lowest was given outer waters, as were any close second and any likely form with one or two more bound waters, which may last only among outer ones. The lowest of those was then taken, by that method and the potential's vibrations, or by DFT's own where those were in doubt. It's used in every method. The model with no outer waters uses the form from which that cluster was begun, which needn't be its own lowest. Except under its clusters, a species is described below as it is with no outer waters.", "outer_waters": "The learned potential searched about 250 arrangements of the outer waters on that form, and B3LYP-D4 relaxed the whole of the likeliest cluster in which the solute keeps its protons and ligands. Its vibrations are from one-sided differences of DFT's forces, less the potential's estimate of their anharmonic error. A solute X has the chemical potential of X(H₂O)₁₂, less that of (H₂O)₁₂ at a twelfth of the liquid's concentration. One minimum so stands for the liquid's many arrangements. Bound waters may come off as it relaxes, which leaves more than 12 outer ones, and those further ones are subtracted at water's own chemical potential. The solute's conformation isn't searched again among the waters, so it may keep an inner hydrogen bond that they would really open. A free ligand, or an ion with only water's ligands, usually has the mean of two or three independent searches. Any CCSD(T) value with outer waters is ωB97M-V's, plus what CCSD(T) changes in the reaction without them, in which each proton is for this counted as H₃O⁺ less H₂O. There is none if a species has another form among the waters.", "free_energies": "All methods share the terms for nuclear motion: a rigid rotor with B3LYP-D4's unscaled harmonic vibrations, from differences of its forces, with Grimme's free-rotor entropy for modes under about 100 cm⁻¹. Small imaginary wavenumbers, which waters' nearly free turns often give, count as real. The terms include the spin's multiplicity and the symmetry number, which for a complex and its clusters is that of its donors on the nearest ideal polyhedron, halved if it's chiral and its ligand isn't. A linear complex has the whole molecule's, if that is larger. Other forms, conformers and orbital degeneracy aren't counted. Solutes are at 1 mol/L, and water is the pure liquid.", "stand_ins": "So it searched again, with a closed-shell element standing in for the centre, for the outer waters of [TiCl₃(OH)(H₂O)₂], and for the outer waters of [TiCl₄(H₂O)₂]. DFT relaxed both results with the real element, and the second was taken if it was clearly lower or a new form.", "energies": "Final energies are single points by PySCF, in the def2-TZVPD basis with density fitting, in SMD's continuum of water at 25 °C, with SMD18's radii for Br and I and at least 2 Å for each metal. Elements past Kr have def2's scalar-relativistic core potentials, and there is no other relativity, no spin–orbit coupling and no counterpoise correction. The second continuum is C-PCM, with 1.2 times the van der Waals radii (1.32 Å for H, and at least 2.4 Å for metals) and no surface tensions. The values in a vacuum are on the same structures. There most ions with two or more negative charges don't bind their last electrons, which only the basis holds in. CCSD(T) is a composite estimate of its basis limit in a vacuum, with ωB97M-V's solvation energy added: Hartree–Fock in quadruple zeta, MP2's correlation extrapolated from triple and quadruple zeta (both by PySCF), and Psi4's DLPNO-CCSD(T) less its local MP2 in triple zeta, with its normal cut-offs, but for a tight one on pairs and looser ones on triples. The bases are jun-cc-pV(n+d)Z for H, B to F and Al to Cl, cc-pwCVnZ for the d block, and aug-cc-pwCVnZ less its highest diffuse shell for the heavier p block, with core potentials from Cu on. The d block's outer cores and the heavier p block's d shells are correlated, and other cores are frozen. On 14 small reactions of ours, the local approximation was 0.014 eV (0.6% of their mean size) from canonical CCSD(T) on average, and at most 0.04 eV (3%), and bound every complex a little too weakly. The local approximation can err more for a metal's oxo ions than for other species. On seven such reactions it was within 0.04 eV of canonical CCSD(T) for four, and off by 1.0, 2.2 and 2.3 powers of ten for the rest, the last being for HMnO₄'s pKa with no outer waters, which it puts at −2.0 against the canonical −4.3 (about 50% off).", "water": "With outer waters, a water molecule's chemical potential is the step from (H₂O)₁₂ to (H₂O)₁₃, by the means of about 16 searches of each. Without them, it's that of one molecule in the continuum, at 55.34 mol/L.", "protons": "With outer waters, the proton's chemical potential is calculated, as the step from (H₂O)₁₂ to H⁺(H₂O)₁₂. Without them it isn't calculated: its hydration free energy is −1112.5 kJ/mol, which Tissandier and colleagues derived from measurements (as given by Kelly, Cramer and Truhlar, J. Phys. Chem. B 111, 408).", "properties": "Charges, spins and Wiberg's bond orders are of ωB97M-V's orbitals in SMD, in intrinsic atomic orbitals that are built on the free atoms' Hartree–Fock orbitals. The frontier levels are that calculation's too, where the lowest empty one is often a diffuse state, and the dipole is about the centre of mass.", "tests": "Of 464 species that were searched again with twice the starts, 13 came out over 14 kJ/mol lower with outer waters, which is 2.5 powers of ten in a constant, and 13 as much higher. The largest fall was 25 kJ/mol. Of 925 searches of outer waters on ions that had several, 1 ended over 25 kJ/mol above their middle one, or the lower of two. Such a stray is left out, but wouldn't be noticed in a complex with a ligand, which nearly always has only one. In 189 reactions with no outer waters, ωB97M-V/def2-QZVPPD was 2.9 kJ/mol from the main method on average (4.2% of their free energies' mean size). In 189 reactions with no outer waters, ωB97M-V by Psi4 was 0.9 kJ/mol from the main method on average (1.3% of their free energies' mean size).", "runs": "The runs below include those on rival forms, whose warnings needn't apply to the forms that are used."}, "results": [{"model": "with 12 outer waters", "equation": "[TiCl₃(OH)(H₂O)₂] + Cl⁻ + H⁺ ⇌ [TiCl₄(H₂O)₂] + H₂O", "known_error": "We found too few measured constants of this sort to check it. As a rough guide, this is the check of our binding constants. Against 553 binding constants that were measured, or follow from measured constants, ωB97M-V's values with 12 outer waters were 2.5 powers of ten off on average (50% of their mean size), with a mean error of +1.8.", "scatter": "Independent searches of one solute's outer waters scatter by about 6 kJ/mol, which here is a standard deviation of about 1.5 in the value.", "log₁₀ K of exchange": {"ωB97M-V": -8.7, "PBE0-D3(BJ)": -7.4, "r²SCAN-D4": -7.9, "CCSD(T)": -5.0}, "agreement": "The 4 methods agree in sign, and span 3.7, or 43% of ωB97M-V's value. They share the structures and the model of the water, whose errors aren't in that spread."}, {"model": "with no outer waters", "equation": "[TiCl₃(OH)(H₂O)₂] + Cl⁻ + H⁺ ⇌ [TiCl₄(H₂O)₂] + H₂O", "known_error": "We found too few measured constants of this sort to check it. As a rough guide, this is the check of our binding constants. Against 553 binding constants that were measured, or follow from measured constants, ωB97M-V's values with no outer waters were 9.3 powers of ten off on average (185% of their mean size), with a mean error of +9.3.", "log₁₀ K of exchange": {"ωB97M-V": -1.6, "PBE0-D3(BJ)": 2.8, "r²SCAN-D4": 1.7, "LC-ωPBE-D3(BJ)": 1.0, "CCSD(T)": 3.7}, "agreement": "The 5 methods differ in sign, and span 5.3, or 331% of ωB97M-V's value. They share the structures and the model of the water, whose errors aren't in that spread.", "in_another_continuum": {"ωB97M-V in C-PCM": -6.5}}], "free_energy's_parts_kJ_per_mol": {"ωB97M-V energy in a vacuum": -1401.5, "ωB97M-V SMD solvation": 249.7, "the protons' cited hydration": 1112.5, "B3LYP-D4 nuclear motion, with spin and symmetry": 48.7, "total with no outer waters": 9.3, "ωB97M-V change to the model with outer waters": 40.2, "total with 12 outer waters": 49.5}, "species": [{"species": "[TiCl₃(OH)(H₂O)₂]", "spin": "singlet", "coordination_number": 6, "shape": "distorted octahedral", "opposite_each_other": ["Cl and Cl", "Cl and H₂O", "H₂O and OH"], "bonds_to_the_centre": [{"donor": "Cl", "B3LYP-D4_lengths_Å": [2.271, 2.34, 2.34], "ωB97M-V_bond_orders": [0.93, 0.74, 0.74]}, {"donor": "OH", "B3LYP-D4_lengths_Å": [1.772], "ωB97M-V_bond_orders": [1.22]}, {"donor": "H₂O", "B3LYP-D4_lengths_Å": [2.198, 2.205], "ωB97M-V_bond_orders": [0.29, 0.28]}], "ωB97M-V_charges_e": {"Ti": 1.21, "Cl, on average": -0.45, "H₂O, on average": 0.17, "OH": -0.21}, "most_positive_proton": {"on": "O", "ωB97M-V_charge_e": 0.436, "B3LYP-D4_bond_length_Å": 0.972}, "ωB97M-V_levels_eV": {"highest filled": -10.396, "lowest empty": -1.041}, "ωB97M-V_dipole_D": 11.37, "ωB97M-V_SMD_solvation_energy_kJ_per_mol": -110.0, "CCSD_T1_diagnostic": 0.0234, "B3LYP-D4_zero_point_energy_kJ_per_mol": 171.1, "symmetry_number": 1, "searched": {"relaxations by the learned potential": 352, "constitutions ranked by DFT": 17, "forms that DFT began to relax": 9}, "other_forms": [{"form": "[TiCl₃(OH)(H₂O)]", "spin": "singlet", "shape": "trigonal bipyramidal", "donors": {"Cl": 3, "H₂O": 1, "OH": 1}, "free_energy_above_it_with_no_outer_waters_kJ_per_mol": {"ωB97M-V": 23.4, "PBE0-D3(BJ)": 17.4, "r²SCAN-D4": 20.8, "LC-ωPBE-D3(BJ)": 21.3}}], "its_clusters_with_outer_waters": [{"hydrogen_bonds_given_to_the_outer_waters": 5, "hydrogen_bonds_taken_from_them": 4, "ωB97M-V_charge_on_them_e": 0.32, "B3LYP-D4_bonds_to_the_centre_Å": {"Cl": [2.349, 2.387, 2.437], "OH": [1.744], "H₂O": [2.036, 2.123]}, "ωB97M-V_chemical_potential_less_that_with_no_outer_waters_kJ_per_mol": -24.7}]}, {"species": "Cl⁻", "spin": "singlet", "ωB97M-V_most_negative_donor's_charge_e": -1.0, "ωB97M-V_levels_eV": {"highest filled": -8.9, "lowest empty": 2.17}, "ωB97M-V_dipole_D": 0.0, "ωB97M-V_SMD_solvation_energy_kJ_per_mol": -269.7, "CCSD_T1_diagnostic": 0.0066, "B3LYP-D4_zero_point_energy_kJ_per_mol": 0.0, "symmetry_number": 1, "its_clusters_with_outer_waters": [{"hydrogen_bonds_given_to_the_outer_waters": 0, "hydrogen_bonds_taken_from_them": 4, "ωB97M-V_charge_on_them_e": -0.25, "ωB97M-V_chemical_potential_less_that_with_no_outer_waters_kJ_per_mol": -32.2}, {"hydrogen_bonds_given_to_the_outer_waters": 0, "hydrogen_bonds_taken_from_them": 4, "ωB97M-V_charge_on_them_e": -0.27, "ωB97M-V_chemical_potential_less_that_with_no_outer_waters_kJ_per_mol": -30.5}, {"hydrogen_bonds_given_to_the_outer_waters": 0, "hydrogen_bonds_taken_from_them": 4, "ωB97M-V_charge_on_them_e": -0.26, "ωB97M-V_chemical_potential_less_that_with_no_outer_waters_kJ_per_mol": -31.9}]}, {"species": "[TiCl₄(H₂O)₂]", "spin": "singlet", "coordination_number": 6, "shape": "octahedral", "opposite_each_other": ["Cl and Cl", "Cl and H₂O", "Cl and H₂O"], "bonds_to_the_centre": [{"donor": "Cl", "B3LYP-D4_lengths_Å": [2.249, 2.25, 2.306, 2.307], "ωB97M-V_bond_orders": [1.01, 1.01, 0.84, 0.83]}, {"donor": "H₂O", "B3LYP-D4_lengths_Å": [2.176, 2.177], "ωB97M-V_bond_orders": [0.3, 0.3]}], "ωB97M-V_charges_e": {"Ti": 1.09, "Cl, on average": -0.37, "H₂O, on average": 0.19}, "most_positive_proton": {"on": "O", "ωB97M-V_charge_e": 0.441, "B3LYP-D4_bond_length_Å": 0.972}, "ωB97M-V_levels_eV": {"highest filled": -10.635, "lowest empty": -1.481}, "ωB97M-V_dipole_D": 12.01, "ωB97M-V_SMD_solvation_energy_kJ_per_mol": -99.2, "CCSD_T1_diagnostic": 0.0243, "B3LYP-D4_zero_point_energy_kJ_per_mol": 142.1, "symmetry_number": 2, "searched": {"relaxations by the learned potential": 352, "constitutions ranked by DFT": 13, "forms that DFT began to relax": 9}, "B3LYP-D4_harmonic_wavenumbers_cm⁻¹": "82 94 101 115 132 169 170 176 190 197 204 252 264 325 340 348 364 376 410 601 641 1568 1572 3727 3730 3806 3808", "B3LYP-D4_atoms_Å": "Ti 0.000 0.000 0.000; Cl -1.729 1.504 0.265; Cl 1.182 0.654 1.798; Cl 1.134 1.193 -1.533; Cl 1.122 -1.985 -0.343; O -1.247 -1.243 1.280; O -1.291 -0.784 -1.567; H -1.225 -2.209 1.174; H -2.178 -0.999 1.418; H -1.257 -1.732 -1.780; H -2.229 -0.529 -1.581", "its_clusters_with_outer_waters": [{"hydrogen_bonds_given_to_the_outer_waters": 4, "hydrogen_bonds_taken_from_them": 2, "ωB97M-V_charge_on_them_e": 0.34, "B3LYP-D4_bonds_to_the_centre_Å": {"Cl": [2.291, 2.292, 2.306, 2.345], "H₂O": [2.074, 2.111]}, "ωB97M-V_chemical_potential_less_that_with_no_outer_waters_kJ_per_mol": -18.1}], "the_first_cluster's_B3LYP-D4_atoms_Å": "Ti 0.000 0.000 0.000; Cl -1.414 1.793 0.531; Cl 1.230 0.248 1.917; Cl 1.354 1.290 -1.325; Cl 1.026 -1.974 -0.607; O -1.385 -1.194 0.979; O -1.299 -0.297 -1.637; H -1.496 -2.149 0.668; H -2.319 -0.868 1.118; H -1.398 -1.252 -1.971; H -2.255 0.016 -1.520; O -4.625 -3.079 0.103; H -4.671 -2.817 -0.856; H -5.402 -3.631 0.277; O -1.548 3.330 -2.522; H -1.288 3.005 -1.642; H -1.278 2.606 -3.131; O 0.298 -3.261 -4.220; H 0.625 -2.358 -4.463; H 1.057 -3.700 -3.807; O -0.874 1.023 -4.032; H -1.660 0.819 -4.562; H -1.006 0.529 -3.188; O -1.714 -2.726 -2.474; H -0.975 -3.012 -3.070; H -1.643 -3.228 -1.629; O -1.923 -3.609 0.110; H -2.902 -3.626 0.212; H -1.553 -4.385 0.595; O -3.830 0.329 -1.418; H -4.017 0.207 -0.461; H -4.047 1.267 -1.654; O -0.757 -5.712 1.424; H -1.144 -6.577 1.218; H -0.824 -5.639 2.390; O -4.445 -2.164 -2.448; H -3.521 -2.447 -2.625; H -4.343 -1.220 -2.191; O -4.241 2.914 -2.155; H -4.714 2.998 -2.996; H -3.299 3.138 -2.362; O 1.133 -0.726 -4.871; H 0.437 -0.065 -4.644; H 1.284 -0.617 -5.822; O -3.987 -0.646 1.154; H -4.422 -0.376 1.977; H -4.349 -1.537 0.917"}], "run_times": ["a search by a learned potential (OrbMol-v2, with a cheap continuum), with single points by B3LYP-D4 in C-PCM water in PySCF, 3 runs (3 to 15 atoms): 18 to 170 s each on 8 vCPUs (AMD EPYC).", "relaxation of the likeliest forms by B3LYP-D4 in C-PCM water, in PySCF, 2 runs (11 to 12 atoms): 297 to 522 s each on 8 vCPUs (AMD EPYC).", "a search by a learned potential (OrbMol-v2, with a cheap continuum), with single points and forces by B3LYP-D4 in C-PCM water in PySCF, 2 runs (15 to 17 atoms): 157 to 159 s each on 8 vCPUs (AMD EPYC).", "relaxation of the likeliest forms by B3LYP-D4 in C-PCM water, in PySCF (3 atoms): 17 s on 4 vCPUs (AMD EPYC).", "vibrations by B3LYP-D4 in C-PCM water, in PySCF, 2 runs (3 to 9 atoms): 5 to 251 s each on 4 vCPUs (AMD EPYC).", "def2-TZVPD single points in PySCF, in four functionals in SMD water, and in ωB97M-V also in C-PCM and a vacuum, 10 runs (1 to 12 atoms): 9 to 324 s each on 4 vCPUs (AMD EPYC).", "vibrations by B3LYP-D4 in C-PCM water, in PySCF, 2 runs (11 to 12 atoms): 133 to 179 s each on 16 vCPUs (AMD EPYC, Intel Xeon).", "a search for forms with more bound waters by a learned potential (OrbMol-v2, with a cheap continuum), with single points by B3LYP-D4 in C-PCM water in PySCF, 2 runs (14 to 15 atoms): 44 to 48 s each on 8 vCPUs (AMD EPYC).", "a search of outer waters by a learned potential (OrbMol-v2, with a cheap continuum), 5 runs (37 to 48 atoms): 419 to 1,095 s each on 32 vCPUs (AMD EPYC, Intel Xeon).", "relaxation with outer waters by B3LYP-D4 in C-PCM water, in PySCF, 7 runs (37 to 48 atoms): 310 to 1,210 s each on 16 vCPUs (AMD EPYC, Intel Xeon).", "a search of outer waters by a learned potential (OrbMol-v2, with a cheap continuum), with a closed-shell stand-in for the centre, 2 runs (47 to 48 atoms): 570 to 1,024 s each on 32 vCPUs (AMD EPYC, Intel Xeon).", "vibrations with outer waters by B3LYP-D4 in C-PCM water, in PySCF, 7 runs (37 to 48 atoms): 642 to 2,071 s each on 32 vCPUs (AMD EPYC, Intel Xeon).", "def2-TZVPD single points in PySCF, in three functionals in SMD water, 2 runs (47 to 48 atoms): 1,476 to 1,530 s each on 16 vCPUs (AMD EPYC, Intel Xeon).", "single point by B3LYP-D4 in C-PCM water, in PySCF (1 atoms): 11 s on 4 vCPUs (AMD EPYC).", "def2-TZVPD single points in PySCF, in three functionals in SMD water, 3 runs (37 atoms): 535 to 639 s each on 8 vCPUs (AMD EPYC, Intel Xeon)."]}